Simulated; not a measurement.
{"formula": "Lu5Si3", "space_group": "P6_3/mcm", "property": "relaxed structure and ground state", "method": {"name": "vdW-DF2", "program": "VASP 6.6.1", "in_general": "The crystal is relaxed with density functional theory in VASP, a plane-wave PAW code, using vdW-DF2, a nonlocal van der Waals functional, with spin. DFT starts from a learned potential's guess (PET-MAD or PET-OMat) where that lies near the starting structure, and from the starting structure too where the guess goes far. A few collinear magnetic orders are tried wherever a moment survives, and the relaxation keeps the starting symmetry unless such an order lowers it. All this is at 0 K, for perfectly ordered crystals, without zero-point energy, spin–orbit coupling or a Hubbard U. VASP gives the energies, forces and stresses, and our own optimiser moves the atoms and the cell, with the stress corrected for the finite cutoff."}, "structure": {"cell": {"a": 8.326, "c": 6.289}, "sites": [["Lu", "4d", "1/3", "2/3", 0], ["Lu", "6g", 0.2405, 0, 0.25], ["Si", "6g", 0.6066, 0, 0.25]], "relaxed_in": "vdW-DF2", "starting_structure": "a measured one from the Crystallography Open Database", "before_relaxation": {"space_group": "P6_3/mcm", "cell": {"a": 8.2, "c": 6.142}, "sites": [["Lu", "4d", "1/3", "2/3", 0], ["Lu", "6g", 0.2412, 0, 0.25], ["Si", "6g", 0.6045, 0, 0.25]]}}, "values": {"volume_Å3_per_atom": 23.6, "density_g_per_cm3": 8.44, "formation_energy_eV_per_atom": -0.525, "band_gap_eV": 0.0, "magnetic_order": "none"}, "measured": ["Measured at an unlisted temperature: a = 8.200 Å and c = 6.142 Å (Zeitschrift für Naturforschung B 59, 969, 2004; COD 7222809). The relaxed volume is 5.6% larger. In the measured cell, the relaxed fractional coordinates put every atom within 0.02 Å of its measured place."], "notes_on_the_results": {"notes": ["Relaxed Lu₅Si₃: space group P6_3/mcm, 16 atoms in the primitive cell, 23.60 Å³ per atom, 8.44 g/cm³", "Neighbours: Lu1 has 6 Si at 3.01 Å and 8 Lu (2 at 3.14 and 6 at 3.59 Å). Lu2 has 5 Si (2 at 2.86, 1 at 3.05 and 2 at 3.39 Å) and 6 Lu (2 at 3.47 and 4 at 3.59 Å). Si has 9 Lu at 2.86 to 3.39 Å. The shortest Si–Si distance is 3.61 Å.", "Formation energy: −0.525 eV per atom, from hcp Lu (space group P6_3/mmc) and Si (space group Fd-3m).", "Magnetism: no moments. No lower state came from starting with parallel spins.", "Band gap (vdW-DF2): none, so it is a metal. The density of states at the Fermi level, averaged over about 0.1 eV, is 0.51 per eV per atom."]}, "run_times": {"this_calculation": ["The learned potential PET-MAD, first guess at the structure, which DFT may not use (16 atoms): 11 s on 4 vCPUs (AMD EPYC).", "VASP, vdW-DF2 single point, 4 runs (16 atoms): from 85 s (3×3×3 k-mesh, spin-polarised, light settings) to 2.6 min (175 k-points) on 32 vCPUs, summing to 8.0 min.", "The learned potential PET-OMat, finite-difference Hessian to precondition DFT's relaxation (16 atoms): 13 s on 4 vCPUs (AMD EPYC).", "VASP, vdW-DF2 relaxation (16 atoms, 80 k-points, 4 steps): 5.8 min on 32 vCPUs (AMD EPYC).", "VASP, vdW-DF2 single point with band energies (16 atoms, 175 k-points, bands at 64 k-points): 4.9 min on 32 vCPUs (AMD EPYC).", "Together these used 10 vCPU-hours."]}}